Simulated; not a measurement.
{"formula": "Rb3Cu2NiF9", "space_group": "C2", "property": "magnetic ordering temperature, exchange couplings and magnons", "method": {"name": "r²SCAN+U (U = 3 eV on Cu and 2.4 eV on Ni) fit to collinear orders' energies, with a classical Monte Carlo", "program": "The DFT code and UppASD 6.0.2", "known_error": "On oxides and fluorides with a U it was mostly too low, and came within a quarter of the measured ordering temperature for 7 of 9 in our first test but only 1 of 11 in a second, where it gave 0.1 to 2 times the measured one, and it was far too high for a ferromagnetic iodide."}, "notes": ["The couplings are from the energies of collinear orders, with the relaxed crystal held. 22 runs were made, in cells of up to 60 atoms. The k-meshes have 12 to 24 points.", "The Curie–Weiss temperature is much rougher than an ordering temperature, and can have the wrong sign where couplings compete.", "With a U the couplings and magnons may still be too strong. Classical spins order too low, which can hide that in the temperature.", "The remaining notes are on the crystal's structure and ground state.", "In our tests on five chlorides and bromides, the gap in r²SCAN with a U was up to 1.5 eV too narrow. We have tested no fluoride, whose gap may be several eV too narrow.", "r²SCAN+U can choose the wrong magnetic order, or give one to a crystal that really has none.", "Where Cu is beyond divalent, the gap and the moments can be false: r²SCAN with a U gave both to LaCuO₃, whose films are paramagnetic metals (Wang et al., arXiv:2504.07369, 2025).", "With a U, an order of the d orbitals can distort a crystal far more than it really does."], "values": {"neel_temperature_K": null}, "structure": {"cell": {"a": 9.929, "b": 5.861, "c": 7.121, "beta": 91.75}, "sites": [["Rb", "2a", 0, 0, 0], ["Rb", "4c", 0.1679, 0.5136, 0.6685], ["Cu", "4c", 0.1634, 0.5044, 0.172], ["Ni", "2b", 0, 0.0186, 0.5], ["F", "2a", 0, 0.4908, 0], ["F", "4c", 0.0775, 0.7813, 0.3399], ["F", "4c", 0.0843, 0.2731, 0.3309], ["F", "4c", 0.1707, 0.0153, 0.6645], ["F", "4c", 0.2412, 0.7221, 0.0128]], "relaxed_in": "r²SCAN+U (U = 3 eV on Cu and 2.4 eV on Ni)", "starting_structure": "a calculated one from the Alexandria database"}, "ground_state": {"method": "r²SCAN+U", "program": "dft", "energy_above_hull_meV_per_atom": 13, "magnetic_order": "antiferromagnetic"}, "notes_on_the_results": {"notes": ["Without a U, this fit gave KCuF₃ five times its measured temperature, so with spins on Cu none of the figures below is given as a value.", "They are fitted to E = −Σ J e·e over pairs of unit vectors, so a positive J favours parallel spins. There are 16 couplings, out to 7.0 Å, which take in those of longer bonds. The fit misses the energies by 0.01 meV per spin, where those energies span 39 meV per spin. The spins are Cu 1.0 and Ni 2.0 μB, by the orders' net moments.", "The chief couplings in meV, each with the first atom's number of such neighbours and how their spins lie: Cu–Cu −10.3 (1 at 4.01 Å, opposed), +1.1 (2 at 4.22 Å, opposed), −0.03 (2 at 5.73 Å, parallel), −1.0 (2 at 5.77 Å, parallel), +0.19 (2 at 5.77 Å, parallel), −0.14 (1 at 5.77 Å, parallel), +0.05 (2 at 5.86 Å, parallel); Cu–Ni −13.4 (1 at 4.02 Å, opposed), −11.9 (1 at 4.05 Å, opposed), −0.26 (1 at 4.17 Å, opposed), −0.11 (1 at 5.76 Å, parallel), −0.8 (1 at 5.84 Å, parallel), +0.02 (1 at 5.92 Å, parallel), +0.13 (1 at 7.04 Å, opposed); Ni–Ni −0.33 (4 at 5.76 Å, parallel), −0.20 (2 at 5.86 Å, parallel).", "All of one atom's couplings add up to: Cu +30.9, Ni +47.3 meV. In such a sum each counts as positive where it favours this order. In the model, parallel spins lie 39 meV per spin above this order, with the structure held.", "In the model this order is stable against every small turn, so no spiral, canting or other order lies lower.", "In a classical Monte Carlo (UppASD) it orders at 67 K, against 144 K in mean field. The Curie–Weiss temperature is −153 K for these classical spins.", "Magnons, by UppASD's linear spin-wave theory without anisotropy: their band is 63 meV wide, and long waves travel at 24 km/s in the fastest direction and 6.6 in the slowest.", "With the same couplings, quantum spins that all had one S would have mean-field and Curie–Weiss temperatures (S + 1)/S times as large as these classical ones. But the model's moments differ in size, and if the real spins do too, no such factor holds.", "The remaining notes are on the crystal's structure and ground state.", "The crystal's relaxation began in space group P-3m1 with 15 atoms in the primitive cell, and didn't keep that symmetry."]}, "run_times": {"this_property": ["r²SCAN+U single point, 22 runs (spin-polarised): from 11 s (30 atoms, 24 k-points) to 2.4 min (60 atoms, 12 k-points) on 16 vCPUs (Intel Xeon), summing to 19 min.", "UppASD, classical Heisenberg Monte Carlo temperature scan with the model's ground state and spin waves (6 spins and 58 couplings per cell, supercells of some thousands of spins): 16 s on 16 vCPUs (Intel Xeon).", "Together these used 5.2 vCPU-hours."]}}